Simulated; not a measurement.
{"formula": "Hf4Ir7Ga6", "space_group": "Im-3m", "property": "Bader charges", "method": {"name": "r²SCAN, with Bader's analysis of the density", "program": "our DFT code", "known_error": "In our tests on over 100 crystals, our DFT code's and VASP's mean charges of an element differed by 0.01 e in the median, and by about 0.3 e at most, in perchlorates, where our DFT code's match a calculation with all the electrons."}, "notes": ["Sites are numbered by element in the order of the structure's list, and are given only where an element's atoms differ by 0.05 e or more.", "A Bader charge is not an oxidation state: in a salt it's usually smaller, and in an alloy it also counts how the atoms share the space.", "Our own script averages the atoms' charges, and gives any maximum of the density on a bond between two like atoms of a non-metal or metalloid to those atoms.", "Electrons between the atoms, as in an electride, count as an atom's unless the density has a maximum there.", "The values leave out spin–orbit coupling."], "values": {"mean_charges_e": {"Hf": 1.89, "Ir": -1.24, "Ga": 0.19}, "charges_of_unlike_sites_e": {"Ir1": -1.53, "Ir2": -1.2}, "mean_basin_volumes_Å3": {"Hf": 12.8, "Ir": 20.0, "Ga": 13.1}}, "structure": {"cell": {"a": 8.147}, "sites": [["Hf", "8c", 0.25, 0.25, 0.25], ["Ir", "2a", 0, 0, 0], ["Ir", "12d", 0.25, 0, 0.5], ["Ga", "12e", 0.3068, 0, 0]], "relaxed_in": "r²SCAN", "starting_structure": "a calculated one from the Alexandria database"}, "ground_state": {"method": "r²SCAN", "program": "our DFT code", "energy_above_hull_meV_per_atom": 48, "magnetic_order": "none"}, "run_times": {"this_property": ["Our DFT code, r²SCAN single point with Bader charges (17 atoms, 7×7×7 k-mesh): 72 s on 4 vCPUs (Intel Xeon)."]}}